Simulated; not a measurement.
{"formula": "Ba3Fe2TiO9", "space_group": "P6_3mc", "property": "magnetic ground state among collinear orders", "method": {"name": "r²SCAN+U (U = 2.5 eV on Fe and 1.4 eV on Ti)", "program": "dft", "known_error": "On oxides and halides with a U in our tests, it told rightly whether a magnet has a net moment or is an antiferromagnet in 158 of 184, missed measured ordered moments by 0.3 μB on average, and gave an order to 10 of 11 that really have none. Its competing phases and elements may have used one too. Put on one zero, their energies agreed within 0.13 meV per atom in nine of ten, but about one magnetic run in fifty ended in another state."}, "notes": ["The moments are spins alone, and a site's is that within a sphere whose radius is about 0.4 of its atom's shortest bond.", "A label such as Fe1 counts that element's sites, in the structure's order.", "In our tests on oxides, the gap in r²SCAN with a U missed measured ones by 0.5 eV on average, and was about as often too wide as too narrow."], "caution": "Some of these results are doubtful; see the notes after them.", "values": {"magnetic_order": "antiferromagnetic", "kind_of_order_is_decided_in_this_method": true, "net_moment_μB_per_formula_unit": 0.0, "site_moments_μB": {"Fe1": [3.93, -3.93], "Fe2": [2.91, -2.91], "Ti": [0.03, -0.03], "O1": [0.08, -0.08], "O2": [0.09, -0.09]}, "list_of_orders": [{"order": "the ground state's order (spins opposed in none of the Fe1–Fe2 pairs at 3.94 Å, all at 5.80 Å and none at 6.93 Å)", "energy_meV_per_magnetic_atom": -1.8}, {"order": "parallel spins", "energy_meV_per_magnetic_atom": 0}, {"order": "spins opposed in 1/3 of the Fe1–Fe2 pairs at 3.94 Å, 2/3 at 5.80 Å and all at 6.93 Å", "energy_meV_per_magnetic_atom": 18.8}, {"order": "spins opposed in 1/3 of the Fe1–Fe2 pairs at 3.94 Å, 1/3 at 5.80 Å and 2/3 at 6.93 Å", "energy_meV_per_magnetic_atom": 19.0}, {"order": "spins opposed in all of the Fe1–Fe2 pairs at 3.94 Å, all at 5.80 Å and all at 6.93 Å", "energy_meV_per_magnetic_atom": 72}]}, "structure": {"cell": {"a": 5.699, "c": 13.914}, "sites": [["Ba", "2a", 0, 0, 0], ["Ba", "2b", "1/3", "2/3", 0.1519], ["Ba", "2b", "1/3", "2/3", 0.8338], ["Fe", "2a", 0, 0, 0.247], ["Fe", "2b", "1/3", "2/3", 0.5906], ["Ti", "2b", "1/3", "2/3", 0.3972], ["O", "6c", 0.1672, 0.8328, 0.3314], ["O", "6c", 0.1723, 0.8277, 0.6662], ["O", "6c", 0.48, 0.52, 0.5038]], "relaxed_in": "r²SCAN+U (U = 2.5 eV on Fe and 1.4 eV on Ti)", "starting_structure": "a calculated one from the Materials Project"}, "ground_state": {"method": "r²SCAN+U", "program": "dft", "energy_above_hull_meV_per_atom": 10}, "notes_on_the_results": {"notes": ["By their coarse meshes of k-points, the list's energies can be several meV off.", "Spins are parallel out to 5.70 Å, and opposed in all of the Fe1–Fe2 pairs at 5.80 Å and in none at 6.93 Å. The spins form (001) layers 2.2 to 4.8 Å apart, two up and two down. The pairs that O bridges at over 140° are Fe–O–Fe at 3.94 Å (180°), all parallel.", "This is the lowest state found from 17 collinear starts. The list's distances and energies, per Fe, are from rougher runs with fewer k-points, on the structure relaxed from parallel spins. With the full k-points, and relaxed only where that promised a gain, this state lies 1.8 meV per Fe below parallel spins. Relaxing this order promised next to no gain, so its structure is the one to which the parallel start relaxed. The list leaves out further states, from +19.1 up."]}}